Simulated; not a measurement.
{"formula": "Li(NH3)I", "space_group": "Cmc2_1", "property": "one free layer's structure and bands, and the energy to peel it off the crystal", "method": {"name": "r²SCAN+rVV10, with HSE06 for the gap that is marked so", "program": "dft", "known_error": "In our tests its exfoliation energies lay within the wide scatter of measurements for three crystals and 35% under the one measurement for a fourth, the gaps of 11 monolayers were on average a fifth narrower than tunnelling spectra give on a substrate (which itself narrows them), and the ionisation energies of three dichalcogenides were within 0.15 eV of the usual values on a substrate, so that with the narrow gaps their affinities came out 0.4 to 0.6 eV too large, while wide-gap BN's ionisation energy was 1.5 eV too small. Those tests were all without HSE06."}, "notes": ["The layers touch through hydrogen atoms and may be held by hydrogen bonds, which hold none of the crystals in our tests.", "The layer's other figures leave out spin–orbit coupling.", "The shortest contact between the crystal's layers is H–H.", "The layer was relaxed with about 14 Å of vacuum between its images, keeping its symmetry, and wasn't tested for distortions or unstable vibrations. Its cell is converged to about 0.3% by its stress, with any steps made between relaxations in fixed cells.", "The space group and the ground state are the bulk crystal's, as are the sizes of the errors in the later notes, though their warnings about the method hold for the layer too.", "The remaining notes are on the crystal's structure and ground state.", "The gap in r²SCAN+rVV10 is typically 20 to 30% too narrow, by our tests.", "With spin–orbit coupling a gap in r²SCAN+rVV10 is usually too narrow, so it needn't be nearer the real one than the gap without."], "caution": "Some of these results are doubtful; see the notes after them.", "structure": {"free_layer": {"layer_group_in_its_standard_setting": "pm2_1n", "cell": {"a": 4.59, "b": 5.69, "gamma": 90.0}, "columns": ["element", "x", "y", "height_Å"], "atoms": [["Li", 0.0, 0.1112, -1.023], ["Li", 0.5, 0.6112, 1.023], ["N", 0.0, 0.8756, -2.526], ["N", 0.5, 0.3756, 2.526], ["H", 0.1776, 0.8911, -3.123], ["H", 0.8224, 0.8911, -3.123], ["H", 0.0, 0.7071, -2.187], ["H", 0.5, 0.2071, 2.187], ["H", 0.3224, 0.3911, 3.123], ["H", 0.6776, 0.3911, 3.123], ["I", 0.5, 0.3845, -1.429], ["I", 0.0, 0.8845, 1.429]], "relaxed_in": "r²SCAN+rVV10"}, "bulk_crystal": {"cell": {"a": 4.523, "b": 14.207, "c": 5.894}, "sites": [["Li", "4a", 0, 0.1739, 0], ["N", "4a", 0, 0.0726, 0.235], ["H", "4a", 0, 0.1023, 0.3921], ["H", "8b", 0.179, 0.0292, 0.2305], ["I", "4a", 0, 0.3468, 0.2243]], "relaxed_in": "r²SCAN+rVV10", "starting_structure": "a calculated one from the Materials Project"}}, "values": {"exfoliation_energy_meV_per_Å2": 18.4, "exfoliation_energy_meV_per_atom": 41, "layer_band_gap_eV": 4.53, "layer_gap_is_direct": true, "layer_valence_top_at": "Γ", "layer_conduction_bottom_at": "Γ", "layer_band_gap_hse06_eV": 4.8, "layer_band_gap_with_spin_orbit_eV": 4.23, "layer_ionisation_energy_eV": 5.43, "layer_electron_affinity_eV": 0.9, "layer_magnetic_order": "none", "layer_thickness_between_outermost_nuclei_Å": 6.25, "layer_strain_when_freed_percent": {"least": -3.5, "greatest": 1.5}, "layer_spacing_in_the_crystal_Å": 7.1, "shortest_contact_between_layers_Å": 2.85}, "ground_state": {"method": "r²SCAN+rVV10", "program": "dft", "energy_above_hull_meV_per_atom": 0, "magnetic_order": "none"}, "notes_on_the_results": {"notes": ["Where the edges lie is less sure than the gap, since other valleys may come close.", "In HSE06, by the DFT code, at the same positions and without spin–orbit coupling, the layer's gap is 4.80 eV, direct or nearly so. The crystal's gap in HSE06 is 5.25 eV.", "In the DFT code's r²SCAN+rVV10, the layer's gap is 4.23 eV with spin–orbit coupling and 4.53 eV without.", "The lowest empty level lies so near the vacuum's that it may be a diffuse state, which spreads out from the layer's faces. Its depth, and so the gap and the affinity, can depend much on the functional.", "The remaining notes are on the crystal's structure and ground state.", "The crystal's relaxation began in space group P2_1 with 12 atoms in the primitive cell, and ended within 0.03 Å of the higher symmetry of space group Cmc2_1."]}, "run_times": {"this_property": ["r²SCAN+rVV10 single point, 9 runs (12 atoms): from 11 s to 15 s (both of those: 80 k-points) on 4 vCPUs (AMD EPYC), summing to 1.9 min.", "r²SCAN+rVV10 relaxation in a fixed cell, 6 runs (12 atoms): from 8 s (20 k-points, cell with vacuum, 5 steps) to 17 s (80 k-points, 13 steps) on 16 vCPUs (AMD EPYC), summing to 62 s.", "r²SCAN+rVV10 single point with band energies, 2 runs (12 atoms, 20 k-points, bands at 43 k-points, cell with vacuum): 11 to 12 s each on 16 vCPUs (AMD EPYC).", "r²SCAN+rVV10 single point with band energies, 2 runs (12 atoms, 20 k-points, cell with vacuum): 16 s (bands at 8 k-points) and 19 s (bands at 9 k-points) on 4 vCPUs (AMD EPYC).", "HSE06 single point with band energies (12 atoms, 12 k-points, bands at 1 k-point, cell with vacuum): 15 s on 16 vCPUs (AMD EPYC).", "HSE06 single point (12 atoms, 36 k-points): 11 s on 16 vCPUs (AMD EPYC).", "r²SCAN+rVV10+SOC single point with band energies, 2 runs (12 atoms, 18 k-points, cell with vacuum): 15 s (bands at 12 k-points) and 16 s (with a search for the band edges over many further k-points) on 16 vCPUs (AMD EPYC).", "Together these used 48 vCPU-minutes."]}}